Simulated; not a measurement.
{"formula": "CsDyCdSe3", "space_group": "Cmcm", "property": "relaxed structure and ground state", "method": {"name": "r²SCAN", "program": "our DFT code", "in_general": "The crystal is relaxed with density functional theory in our DFT code, a plane-wave PAW code, using r²SCAN, a meta-GGA functional, with spin. DFT starts from a learned potential's guess (PET-MAD or PET-OMat) where that lies near the starting structure, and from the starting structure too where the guess goes far. A few collinear magnetic orders are tried wherever a moment survives, and the relaxation keeps the starting symmetry unless such an order lowers it. All this is at 0 K, for perfectly ordered crystals, without zero-point energy, spin–orbit coupling, a Hubbard U or long-range dispersion forces.", "caveats": ["Holding 4f in the core leaves false steps in formation energy. Beyond La's own error against measurement, our sesquioxides in plain r²SCAN are bound too weakly by 0.4 eV for each Pr, 0.25 for Nd and 0.1 for Sm, and too strongly by up to 0.1 for Tb to Er and 0.2 for Tm.", "The steps are smaller in alloys. The energy above competing phases mostly cancels these steps. A frozen 4f shell overstates the lanthanides' contraction. In our r²SCAN tests against measured cells, insulators' volumes were typically 2% too large with Pr or Nd and 1 to 2% too small with Dy to Tm, against 0.5% too large with Y, La or Lu.", "Our PAW files hold the 4f electrons of Dy in the core, as those of a trivalent ion, so its 4f moments and levels are left out unless a method treats that shell by name."]}, "notes": ["Dy is calculated as trivalent, with its 4f electrons held in the core, so their moment and levels are left out. Its PAW file is pslibrary's, regenerated by Quantum ESPRESSO 7.5's atomic code with an added f projector that was set by agreement with VASP.", "Holding 4f in the core leaves false steps in formation energy. Beyond La's own error against measurement, our sesquioxides in plain r²SCAN are bound too weakly by 0.4 eV for each Pr, 0.25 for Nd and 0.1 for Sm, and too strongly by up to 0.1 for Tb to Er and 0.2 for Tm. Gd's and Lu's, with 4f in the valence, are 0.15 and 0.2 too weak on that scale. The steps are smaller in alloys. The energy above competing phases mostly cancels these steps. A frozen 4f shell overstates the lanthanides' contraction. In our r²SCAN tests against measured cells, insulators' volumes were typically 2% too large with Pr or Nd and 1 to 2% too small with Dy to Tm, against 0.5% too large with Y, La or Lu."], "values": {"volume_Å3_per_atom": 31.97, "density_g_per_cm3": 5.58, "band_gap_eV": 2.67, "least_direct_gap_eV": 2.67, "magnetic_order_without_4f_moments": "none"}, "structure": {"cell": {"a": 4.269, "b": 16.134, "c": 11.14}, "sites": [["Cs", "4c", 0, 0.257, 0.25], ["Dy", "4a", 0, 0, 0], ["Cd", "4c", 0, 0.5415, 0.25], ["Se", "4c", 0, 0.9414, 0.25], ["Se", "8f", 0, 0.382, 0.545]], "relaxed_in": "r²SCAN", "starting_structure": "a measured one from the Crystallography Open Database", "before_relaxation": {"space_group": "Cmcm", "cell": {"a": 4.242, "b": 15.827, "c": 11.083}, "sites": [["Cs", "4c", 0, 0.2574, 0.25], ["Dy", "4a", 0, 0, 0], ["Cd", "4c", 0, 0.5417, 0.25], ["Se", "4c", 0, 0.9402, 0.25], ["Se", "8f", 0, 0.3798, 0.5453]]}}, "measured": ["Measured at 153 K: a = 4.242 Å, b = 15.827 Å and c = 11.083 Å (Mitchell et al., Inorganic Chemistry, 2003; COD 4313794). The relaxed volume is 3.1% larger. In the measured cell, the relaxed fractional coordinates put every atom within 0.04 Å of its measured place."], "notes_on_the_results": {"notes": ["Relaxed CsDyCdSe₃: space group Cmcm, 12 atoms in the primitive cell, 31.97 Å³ per atom, 5.58 g/cm³", "Neighbours: Cs has 8 Se (2 at 3.66, 4 at 3.85 and 2 at 3.86 Å). Dy has 6 Se (4 at 2.90 and 2 at 2.94 Å) [DySe₆ octahedron, angles 85 to 95°]. Cd has 4 Se (2 at 2.60 and 2 at 2.68 Å) [CdSe₄ tetrahedron, angles 106 to 123°]. Se1 has 2 Cd at 2.68 Å, 2 Dy at 2.94 Å and 2 Cs at 3.66 Å. Se2 has 1 Cd at 2.60 Å, 2 Dy at 2.90 Å and 3 Cs (2 at 3.85 and 1 at 3.86 Å). The shortest Dy–Cd distance is 3.57 Å.", "Formation energy: −1.613 eV per atom, from bcc Cs (space group Im-3m), hcp Dy (space group P6_3/mmc; taken without spin, though weak 5d moments would lower it by about 20 meV per atom), hcp Cd (space group P6_3/mmc) and trigonal Se (space group P3_121).", "Magnetism: no moments survive from a start with parallel spins. Dy's 4f moment is left out, since its 4f electrons are held in the core.", "Band gap (r²SCAN): 2.67 eV, direct, at Γ."]}, "run_times": {"this_calculation": ["Our DFT code, r²SCAN single point, 2 runs (12 atoms): 16 s (120 k-points) and 32 s (24 k-points, spin-polarised) on 4 vCPUs (AMD EPYC).", "Our DFT code, r²SCAN relaxation (12 atoms, 24 k-points, 5 steps): 25 s on 4 vCPUs (AMD EPYC).", "Our DFT code, r²SCAN single point with band energies (12 atoms, 24 k-points, bands at 49 k-points): 20 s on 16 vCPUs (AMD EPYC).", "Our DFT code, r²SCAN single point with band energies (12 atoms, 24 k-points, bands at 8 k-points): 11 s on 4 vCPUs (AMD EPYC).", "Together these used 11 vCPU-minutes."]}}